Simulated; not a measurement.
{"material": "Sr₀.₅Pb₀.₅SnO₃/BaSn₀.₂₅Ti₀.₇₅O₃ on GdScO₃(001)", "family": "junctions of perovskite oxides", "design": {"substrate": "GdScO3", "face": "001", "first": "Sr0.5Pb0.5SnO3", "second": "BaSn0.25Ti0.75O3"}, "junction": "Sr₀.₅Pb₀.₅SnO₃/BaSn₀.₂₅Ti₀.₇₅O₃ on GdScO₃(001)", "structure": "perovskite", "substrate": "GdScO₃", "face": "(001)", "method": {"program": "dft", "version": "0.2.0 for most permittivities and relaxations of superlattices", "settings": "PAW at 520 eV. Each layer is relaxed in r²SCAN as a strained bulk crystal. Its band edges are those of a dielectric-dependent hybrid, which is PBE0 with its share of exact exchange set once to the inverse of the layer's electronic permittivity in r²SCAN. r²SCAN adds the shifts from a finer k-mesh and from spin–orbit coupling. The potentials at the atoms of an r²SCAN superlattice line up the two layers, whose middles are held while the interfaces relax, and the barriers are the mean of its two interfaces'."}, "check_against_measurements": {"summary": "The barrier for holes was compared with five measured junctions (Schafranek et al., 2011; Treske et al., 2015; Baniecki et al., 2017; Kim et al., 2019; Hoffmann et al., 2026), which are too few for a verdict. Two of the five are photoemission values that their authors think 0.3 and 0.4 eV too small, and two more junctions were left out since laboratories disagree. Its mean error was 0.58 eV in a value, more than the measured values' mean size of 0.34 eV, and 0.43 eV in a change between two junctions, which beats predicting no change (0.73 eV) only through one of the five. Two barriers calculated as 1.1 eV were measured as 0.16 and 0.30 eV, and one calculated as −0.54 eV as 0.15 eV. HSE06, which hadn't been chosen beforehand, did better on the same five, with 0.37 eV in a value and 0.16 eV in a change. The barrier for electrons did worse than predicting no change, with a mean error of 1.2 eV on six junctions, whose values were derived from valence offsets and gaps, or from tunnelling fits that their authors call underestimates (Kim et al., 2017 and 2019; Cho et al., 2021). Alloys and the gaps are unchecked.", "properties": {"barrier for holes": {"bar": "missed, with too few cases, an error in a change of 0.43 eV, against a bar of 0.35 and 0.73 for predicting no change, and an error in a value of 0.58 eV, against a bar of 0.17", "least_change_taken_as_resolved": "0.75 eV"}}, "failed": {"barrier for electrons": "an error in a change of 0.83 eV, against a bar of 0.13 and 0.27 for predicting no change"}}, "warnings": "An alloy is one small ordered cell, the interfaces are undoped, and the atoms don't vibrate. Whether a layer could be grown, or would relax its strain, separate or take another structure, is untested. Each bulk layer keeps a centre of inversion, so a ferroelectric is calculated unpolarised. The superlattice's free planes can polarise. In five junctions with a titanate, barring their moves in the plane changed the r²SCAN line-up by up to 0.05 eV. Relaxed in the DFT code's r²SCAN, eleven alloys' lattice constants lay from 0.1% below to 0.8% above the interpolated ones, so an alloy's strains can be out by that much. Two B cations in equal amounts are in rock-salt order, whose gap may be far from a random alloy's. The layers share an AO plane at one interface and a BO₂ plane at the other, and the barriers are the mean of the two. Those planes leave no charge even where the cations' valences differ, so any electron gas is left out.", "definitions": "The barrier for electrons is the second layer's conduction edge less the first's, and that for holes is the first's valence edge less the second's. Of the four methods, the last is the result, and the only one that the check against measurements speaks of. The substrate only sets the lattice in the plane. Strain is positive under tension, against a lattice that in an alloy is interpolated linearly between calculated ones.", "barriers_from_the_first_layer_into_the_second_eV": {"r²SCAN": {"electrons": -0.546, "holes": 0.483}, "HSE06": {"electrons": -0.348, "holes": 0.7}, "dielectric-dependent hybrid": {"electrons": -0.416, "holes": 0.531}, "that hybrid with spin–orbit coupling": {"electrons": -0.408, "holes": 0.537}}, "calculated_alignment": "staggered (type II)", "layers": [{"material": "Sr₀.₅Pb₀.₅SnO₃", "is_an_ordered_model_of_an_alloy": true, "strains_along_the_cell_vectors_in_the_plane_percent": [-2.44, -2.44], "principal_strains_in_the_plane_percent": [-2.44, -2.44], "strain_along_the_growth_percent": 2.87, "mean_bonds_A": {"Sn–O": 2.049}, "mean_B_O_B_angles_degrees": {"in the plane": 155.4, "across the plane": 171.2}, "electronic_permittivity_r2scan": 4.71, "share_of_exact_exchange": 0.212, "orbitals_of_the_edges_r2scan": {"valence": {"O 2s": 0.008, "O 2p": 0.702, "Sn 5p": 0.012, "Pb 6s": 0.275}, "conduction": {"O 2s": 0.168, "O 2p": 0.211, "Sn 5s": 0.569, "Sr 5s": 0.016, "Pb 6s": 0.033}}, "gap_eV": {"r²SCAN": 2.352, "HSE06": 3.009, "dielectric-dependent hybrid": 3.407, "that hybrid with spin–orbit coupling": 3.392}, "structure_before_relaxing_A": {"symbols": ["O", "O", "O", "O", "O", "O", "O", "O", "O", "O", "O", "O", "Sn", "Sn", "Sn", "Sn", "Sr", "Pb", "Sr", "Pb"], "cell": [[5.601, 0.0, 0.0], [0.0, 5.601, 0.0], [0.0, 0.0, 8.240162]], "positions": [[1.260225, 1.540275, -0.206004], [4.060725, 1.260225, 0.206004], [1.540275, 4.340775, -0.206004], [4.340775, 4.060725, 0.206004], [0.28005, 0.0, 2.06004], [2.52045, 2.8005, 2.06004], [1.540275, 1.260225, 4.326085], [4.340775, 1.540275, 3.914077], [1.260225, 4.060725, 4.326085], [4.060725, 4.340775, 3.914077], [-0.28005, 0.0, 6.180121], [3.08055, 2.8005, 6.180121], [0.0, 0.0, 0.0], [2.8005, 2.8005, 0.0], [0.0, 0.0, 4.120081], [2.8005, 2.8005, 4.120081], [2.8005, 0.0, 2.06004], [0.0, 2.8005, 2.06004], [2.8005, 0.0, 6.180121], [0.0, 2.8005, 6.180121]]}, "structure_after_relaxing_A": {"symbols": ["O", "O", "O", "O", "O", "O", "O", "O", "O", "O", "O", "O", "Sn", "Sn", "Sn", "Sn", "Sr", "Pb", "Sr", "Pb"], "cell": [[5.601, 0.0, 0.0], [0.0, 5.601, 0.0], [0.0, -0.052432, 8.351656]], "positions": [[1.115985, 1.632796, 8.261898], [3.885767, 1.086882, 0.077953], [1.715233, 4.461686, 8.273703], [4.485015, 3.915772, 0.089758], [0.136291, -0.013108, 2.087914], [2.616365, 2.787392, 2.087914], [1.715233, 1.060666, 4.253781], [4.485015, 1.659012, 4.08607], [1.115985, 3.889556, 4.265586], [3.885767, 4.487902, 4.097875], [5.464709, -0.039324, 6.263742], [2.984635, 2.761176, 6.263742], [0.0, 0.0, -0.0], [2.8005, 2.8005, 0.0], [0.0, -0.026216, 4.175828], [2.8005, 2.774284, 4.175828], [2.791661, -0.013108, 2.087914], [0.070198, 2.787392, 2.087914], [2.809339, -0.039324, 6.263742], [-0.070198, 2.761176, 6.263742]]}}, {"material": "BaSn₀.₂₅Ti₀.₇₅O₃", "is_an_ordered_model_of_an_alloy": true, "strains_along_the_cell_vectors_in_the_plane_percent": [-1.69, -1.69], "principal_strains_in_the_plane_percent": [-1.69, -1.69], "strain_along_the_growth_percent": 1.28, "mean_bonds_A": {"Sn–O": 2.054, "Ti–O": 1.982}, "mean_B_O_B_angles_degrees": {"in the plane": 180.0, "across the plane": 180.0}, "electronic_permittivity_r2scan": 5.36, "share_of_exact_exchange": 0.186, "orbitals_of_the_edges_r2scan": {"valence": {"O 2p": 1.0}, "conduction": {"Ti 3d": 1.0}}, "gap_eV": {"r²SCAN": 2.289, "HSE06": 3.36, "dielectric-dependent hybrid": 3.522, "that hybrid with spin–orbit coupling": 3.521}, "structure_before_relaxing_A": {"symbols": ["O", "O", "O", "O", "O", "O", "O", "O", "O", "O", "O", "O", "Sn", "Ti", "Ti", "Ti", "Ba", "Ba", "Ba", "Ba"], "cell": [[5.601, 0.0, 0.0], [0.0, 5.601, 0.0], [0.0, 0.0, 8.139575]], "positions": [[1.260225, 1.540275, -0.203484], [4.060725, 1.260225, 0.203484], [1.540275, 4.340775, -0.203484], [4.340775, 4.060725, 0.203484], [0.280058, 0.0, 2.034894], [2.520442, 2.8005, 2.034894], [1.260225, 1.540275, 4.273271], [4.060725, 1.260225, 3.866304], [1.540275, 4.340775, 4.273271], [4.340775, 4.060725, 3.866304], [-0.280058, 0.0, 6.104682], [3.080558, 2.8005, 6.104682], [0.0, 0.0, 0.0], [2.8005, 2.8005, 0.0], [0.0, 0.0, 4.069788], [2.8005, 2.8005, 4.069788], [2.8005, 0.0, 2.034894], [0.0, 2.8005, 2.034894], [2.8005, 0.0, 6.104682], [0.0, 2.8005, 6.104682]]}, "structure_after_relaxing_A": {"symbols": ["O", "O", "O", "O", "O", "O", "O", "O", "O", "O", "O", "O", "Sn", "Ti", "Ti", "Ti", "Ba", "Ba", "Ba", "Ba"], "cell": [[5.601, 0.0, 0.0], [0.0, 5.601, 0.0], [8.9e-05, -9.3e-05, 8.160263]], "positions": [[1.43617, 1.436419, 8.160248], [4.164484, 1.436073, -1.4e-05], [1.436605, 4.164834, 8.160277], [4.16492, 4.164488, 1.5e-05], [-2e-06, -1.3e-05, 2.099733], [2.80052, 2.800516, 2.064809], [1.400553, 1.40032, 4.080154], [4.200697, 1.400458, 4.080122], [1.400392, 4.200449, 4.08014], [4.200536, 4.200587, 4.080108], [5.601091, -8.1e-05, 6.060529], [2.800569, 2.800391, 6.095454], [-0.0, 0.0, -0.0], [2.8005, 2.8005, -0.0], [4.5e-05, -4.7e-05, 4.080131], [2.800545, 2.800453, 4.080131], [2.800496, 5e-06, 2.072583], [3.9e-05, 2.800468, 2.072534], [2.800593, -9.8e-05, 6.08768], [5.1e-05, 2.800439, 6.087729]]}}], "superlattice": {"thicknesses_A": {"BaSn₀.₂₅Ti₀.₇₅O₃": 22.4, "Sr₀.₅Pb₀.₅SnO₃": 27.1}, "atoms_held": [1, 3, 6, 8, 11, 14, 17, 20, 23, 26, 29, 31, 34, 36, 39, 42, 45, 48, 51, 53, 56, 59, 63, 66, 70, 73, 76, 79, 82, 85, 89, 92, 95, 98, 102, 105, 108, 111, 115, 118], "structure_before_relaxing_A": {"symbols": ["O", "O", "O", "O", "O", "O", "O", "O", "O", "O", "O", "O", "O", "O", "O", "O", "O", "O", "O", "O", "O", "O", "O", "O", "O", "O", "O", "O", "O", "O", "O", "O", "O", "Sn", "Sn", "Sn", "Ti", "Ti", "Ti", "Ti", "Ti", "Ti", "Ti", "Ti", "Ba", "Ba", "Ba", "Ba", "Ba", "Ba", "Ba", "Ba", "Ba", "Ba", "Ba", "O", "O", "O", "O", "O", "O", "O", "O", "O", "O", "O", "O", "O", "O", "O", "O", "O", "O", "O", "O", "O", "O", "O", "O", "O", "O", "O", "O", "O", "O", "O", "O", "O", "O", "O", "O", "O", "O", "O", "Sn", "Sn", "Sn", "Sn", "Sn", "Sn", "Sn", "Sn", "Sn", "Sn", "Sn", "Sn", "Sn", "Sr", "Sr", "Sr", "Pb", "Pb", "Pb", "Sr", "Sr", "Sr", "Sr", "Pb", "Pb", "Pb"], "cell": [[5.601, 0.0, 0.0], [0.0, 5.601, 0.0], [0.000245, -0.17066, 49.583605]], "positions": [[1.436326, 1.265852, 49.58359], [1.43617, 1.436419, 8.160248], [1.436259, 1.436326, 16.320511], [4.164573, 1.43598, 8.160249], [4.164662, 1.435887, 16.320512], [1.436516, 4.164927, 1.4e-05], [1.436605, 4.164834, 8.160277], [1.436694, 4.164741, 16.32054], [4.165009, 4.164395, 8.160278], [4.165098, 4.164302, 16.320541], [5.600998, -1.3e-05, 2.099733], [8.7e-05, -0.000106, 10.259996], [0.000176, -0.000199, 18.420259], [2.80052, 2.800516, 2.064809], [2.800609, 2.800423, 10.225072], [2.800698, 2.80033, 18.385335], [1.400553, 1.40032, 4.080154], [1.400642, 1.400227, 12.240417], [1.400731, 1.400134, 20.40068], [4.200697, 1.400458, 4.080122], [4.200786, 1.400365, 12.240385], [4.200875, 1.400272, 20.400648], [1.400392, 4.200449, 4.08014], [1.400481, 4.200356, 12.240403], [1.40057, 4.200263, 20.400666], [4.200536, 4.200587, 4.080108], [4.200625, 4.200494, 12.240371], [4.200714, 4.200401, 20.400634], [9.1e-05, -8.1e-05, 6.060529], [0.00018, -0.000174, 14.220792], [2.800569, 2.800391, 6.095454], [2.800658, 2.800298, 14.255717], [2.800747, 2.800205, 22.41598], [-0.0, 0.0, 0.0], [8.9e-05, -9.3e-05, 8.160263], [0.000178, -0.000186, 16.320526], [2.800589, 2.800407, 8.160263], [2.800678, 2.800314, 16.320526], [4.5e-05, -4.7e-05, 4.080131], [0.000134, -0.00014, 12.240394], [0.000223, -0.000233, 20.400657], [2.800545, 2.800453, 4.080131], [2.800634, 2.80036, 12.240394], [2.800723, 2.800267, 20.400657], [2.800496, 5e-06, 2.072583], [2.800585, -8.8e-05, 10.232846], [2.800674, -0.000181, 18.393109], [3.9e-05, 2.800468, 2.072534], [0.000128, 2.800375, 10.232797], [0.000217, 2.800282, 18.39306], [2.800593, -9.8e-05, 6.08768], [2.800682, -0.000191, 14.247943], [5.1e-05, 2.800439, 6.087729], [0.00014, 2.800346, 14.247992], [0.000229, 2.800253, 22.408255], [1.11623, 1.671864, 24.438879], [1.11623, 1.619432, 32.790535], [1.11623, 1.567, 41.142191], [3.886012, 1.073518, 24.60659], [3.886012, 1.021086, 32.958246], [3.886012, 0.968654, 41.309902], [3.885767, 1.086882, 0.077953], [1.715478, 4.500754, 24.450684], [1.715478, 4.448322, 32.80234], [1.715478, 4.39589, 41.153996], [4.48526, 3.902408, 24.618395], [4.48526, 3.849976, 32.970051], [4.48526, 3.797544, 41.321707], [4.485015, 3.915772, 0.089758], [0.136536, -0.026472, 26.616551], [0.136536, -0.078904, 34.968207], [0.136536, -0.131336, 43.319863], [2.61661, 2.774028, 26.616551], [2.61661, 2.721596, 34.968207], [2.61661, 2.669164, 43.319863], [1.715478, 1.047302, 28.782418], [1.715478, 0.99487, 37.134074], [1.715478, 0.942438, 45.48573], [4.48526, 1.645648, 28.614707], [4.48526, 1.593216, 36.966363], [4.48526, 1.540784, 45.318019], [1.11623, 3.876192, 28.794223], [1.11623, 3.82376, 37.145879], [1.11623, 3.771328, 45.497535], [3.886012, 4.474538, 28.626512], [3.886012, 4.422106, 36.978168], [3.886012, 4.369674, 45.329824], [5.464954, -0.000256, 22.440723], [5.464954, -0.052688, 30.792379], [5.464954, -0.10512, 39.144035], [5.464954, -0.157552, 47.495691], [2.98488, 2.747812, 30.792379], [2.98488, 2.69538, 39.144035], [2.98488, 2.642948, 47.495691], [0.000245, -0.013364, 24.528637], [0.000245, -0.065796, 32.880293], [0.000245, -0.118228, 41.231949], [2.800745, 2.787136, 24.528637], [2.800745, 2.734704, 32.880293], [2.800745, 2.682272, 41.231949], [2.8005, 2.8005, 0.0], [0.000245, -0.03958, 28.704465], [0.000245, -0.092012, 37.056121], [0.000245, -0.144444, 45.407777], [2.800745, 2.76092, 28.704465], [2.800745, 2.708488, 37.056121], [2.800745, 2.656056, 45.407777], [2.791906, -0.026472, 26.616551], [2.791906, -0.078904, 34.968207], [2.791906, -0.131336, 43.319863], [0.070443, 2.774028, 26.616551], [0.070443, 2.721596, 34.968207], [0.070443, 2.669164, 43.319863], [2.809584, -0.000256, 22.440723], [2.809584, -0.052688, 30.792379], [2.809584, -0.10512, 39.144035], [2.809584, -0.157552, 47.495691], [5.531047, 2.747812, 30.792379], [5.531047, 2.69538, 39.144035], [5.531047, 2.642948, 47.495691]]}, "structure_after_relaxing_A": {"symbols": ["O", "O", "O", "O", "O", "O", "O", "O", "O", "O", "O", "O", "O", "O", "O", "O", "O", "O", "O", "O", "O", "O", "O", "O", "O", "O", "O", "O", "O", "O", "O", "O", "O", "Sn", "Sn", "Sn", "Ti", "Ti", "Ti", "Ti", "Ti", "Ti", "Ti", "Ti", "Ba", "Ba", "Ba", "Ba", "Ba", "Ba", "Ba", "Ba", "Ba", "Ba", "Ba", "O", "O", "O", "O", "O", "O", "O", "O", "O", "O", "O", "O", "O", "O", "O", "O", "O", "O", "O", "O", "O", "O", "O", "O", "O", "O", "O", "O", "O", "O", "O", "O", "O", "O", "O", "O", "O", "O", "O", "Sn", "Sn", "Sn", "Sn", "Sn", "Sn", "Sn", "Sn", "Sn", "Sn", "Sn", "Sn", "Sn", "Sr", "Sr", "Sr", "Pb", "Pb", "Pb", "Sr", "Sr", "Sr", "Sr", "Pb", "Pb", "Pb"], "cell": [[5.601, 0.0, 0.0], [0.0, 5.601, 0.0], [0.000245, -0.17066, 49.583605]], "positions": [[1.18769, 1.453294, 49.483946], [1.43617, 1.436419, 8.160248], [1.439748, 1.434709, 16.322562], [4.164573, 1.43598, 8.160249], [4.166976, 1.437718, 16.324726], [1.650826, 4.454211, -0.080873], [1.436605, 4.164834, 8.160277], [1.436748, 4.159492, 16.320483], [4.165009, 4.164395, 8.160278], [4.163946, 4.162574, 16.32337], [5.621055, 0.013684, 2.103824], [8.7e-05, -0.000106, 10.259996], [0.007241, -0.007035, 18.426575], [2.788297, 2.79262, 2.102679], [2.800609, 2.800423, 10.225072], [2.798717, 2.80038, 18.402385], [1.416667, 1.387841, 4.107601], [1.400642, 1.400227, 12.240417], [1.42195, 1.367907, 20.43037], [4.215941, 1.409874, 4.096432], [4.200786, 1.400365, 12.240385], [4.208302, 1.401274, 20.407422], [1.394821, 4.188697, 4.099702], [1.400481, 4.200356, 12.240403], [1.403725, 4.200308, 20.439741], [4.195973, 4.207717, 4.091008], [4.200625, 4.200494, 12.240371], [4.177462, 4.217389, 20.424308], [0.000565, -0.001638, 6.06882], [0.00018, -0.000174, 14.220792], [2.804771, 2.801487, 6.104061], [2.800658, 2.800298, 14.255717], [2.826799, 2.765447, 22.3886], [0.002546, 0.008615, -0.045768], [8.9e-05, -9.3e-05, 8.160263], [0.001259, -0.002124, 16.331104], [2.800589, 2.800407, 8.160263], [2.801068, 2.799005, 16.312611], [0.007492, 0.002219, 4.080545], [0.000134, -0.00014, 12.240394], [0.010548, 0.0026, 20.439711], [2.804003, 2.800089, 4.109406], [2.800634, 2.80036, 12.240394], [2.816901, 2.799089, 20.402029], [2.810563, -0.003887, 2.10969], [2.800585, -8.8e-05, 10.232846], [2.803303, -0.002966, 18.40355], [0.008146, 2.797506, 2.114538], [0.000128, 2.800375, 10.232797], [0.004122, 2.797787, 18.403615], [2.803597, -0.000446, 6.097938], [2.800682, -0.000191, 14.247943], [0.002125, 2.8007, 6.098465], [0.00014, 2.800346, 14.247992], [0.011384, 2.802465, 22.382577], [1.142439, 1.647099, 24.534573], [1.11623, 1.619432, 32.790535], [1.114751, 1.563432, 41.115678], [3.907797, 1.087576, 24.518923], [3.886012, 1.021086, 32.958246], [3.88266, 0.965893, 41.285457], [3.958139, 1.159141, -0.059132], [1.702732, 4.486685, 24.391617], [1.715478, 4.448322, 32.80234], [1.709477, 4.391056, 41.163971], [4.462302, 3.930547, 24.571326], [4.48526, 3.849976, 32.970051], [4.474963, 3.802874, 41.328938], [4.43852, 3.976324, 0.01942], [0.106918, -0.121528, 26.603904], [0.136536, -0.078904, 34.968207], [0.126268, -0.042272, 43.303899], [2.653923, 2.827697, 26.598879], [2.61661, 2.721596, 34.968207], [2.625183, 2.618325, 43.305528], [1.719639, 1.049657, 28.728224], [1.715478, 0.99487, 37.134074], [1.723014, 0.930031, 45.480745], [4.492145, 1.654904, 28.587982], [4.48526, 1.593216, 36.966363], [4.490721, 1.54302, 45.355997], [1.113411, 3.876281, 28.799983], [1.11623, 3.82376, 37.145879], [1.100999, 3.754031, 45.419478], [3.87729, 4.490881, 28.646546], [3.886012, 4.422106, 36.978168], [3.885743, 4.367635, 45.288677], [5.567043, 0.00555, 22.391002], [5.478589, 0.00956, 30.786073], [5.464954, -0.10512, 39.144035], [5.509308, -0.271512, 47.457372], [2.976452, 2.721332, 30.785712], [2.98488, 2.69538, 39.144035], [2.947242, 2.711193, 47.460591], [0.007669, -0.0115, 24.51625], [0.000245, -0.065796, 32.880293], [-0.004037, -0.120986, 41.222127], [2.806202, 2.789033, 24.502997], [2.800745, 2.734704, 32.880293], [2.797805, 2.677687, 41.224399], [2.804818, 2.808585, -0.03615], [-0.000112, -0.035379, 28.694538], [0.000245, -0.092012, 37.056121], [0.002759, -0.14651, 45.382529], [2.805025, 2.768682, 28.690514], [2.800745, 2.708488, 37.056121], [2.797348, 2.652028, 45.386059], [2.800851, -0.018364, 26.575235], [2.791906, -0.078904, 34.968207], [2.787742, -0.135841, 43.297874], [0.074988, 2.83146, 26.607826], [0.070443, 2.721596, 34.968207], [0.061072, 2.618525, 43.310502], [2.810581, 0.000594, 22.333738], [2.800964, -0.045107, 30.78159], [2.809584, -0.10512, 39.144035], [2.813413, -0.167423, 47.478199], [5.5301, 2.714771, 30.78824], [5.531047, 2.69538, 39.144035], [5.535556, 2.704289, 47.463252]]}}, "run_times": ["r²SCAN relaxation of a strained layer in the DFT code, 4 runs (20 atoms): 22 to 51 s each on 16 vCPUs (AMD EPYC, Intel Xeon).", "r²SCAN bands and permittivity of a strained layer in the DFT code (20 atoms): 94 s on 16 vCPUs (Intel Xeon).", "r²SCAN, HSE06, dielectric-dependent hybrid and spin–orbit levels of a strained layer in the DFT code, 2 runs (20 atoms): 214 to 240 s each on 16 vCPUs (Intel Xeon).", "r²SCAN bands and permittivity of a strained layer in the DFT code (20 atoms): 678 s on 16 vCPUs (Intel Xeon).", "r²SCAN relaxation of the superlattice (120 atoms): 363 s on 16 vCPUs (Intel Xeon)."]}